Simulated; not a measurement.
{"formula": "K4I2O9", "space_group": "P6_3/mmc", "property": "Seebeck coefficient against doping and temperature", "of": {"carriers": "holes"}, "method": {"name": "Boltzmann equation at a constant relaxation time, on HSE06's bands with spin–orbit coupling, as our own script fitted them to its levels and r²SCAN's", "program": "The DFT code and BoltzTraP2 26.3.1", "known_error": "In our only tests with gaps over 1 eV in r²SCAN, on three oxides and TiCoSb, whose gaps reach 2.2 eV, it fell short of all 14 measured coefficients, typically by a third. Our checks add no k-points between the lines that a note describes, so a value can occasionally be off by several times what they show, above all where many bands cross near an edge, as in a supercell."}, "notes": ["Each mass is that of one parabolic band with as many holes and the same conductivity or Seebeck coefficient.", "While one sign of carrier conducts, the coefficient depends on how the relaxation time changes with energy, and not on its length. The second set of values has scattering in proportion to the density of states, which in doped crystals missed measurements by more, nearly always falling short, and sometimes had the wrong sign.", "The highest power factor is sought among the dopings of 10¹⁷ to 10²¹ per cm³ that give the coefficient the carriers' own sign, and leave the Fermi level within 0.5 eV of the gap.", "Doping only moves the Fermi level in the static crystal's bands, which is crude at 10²¹ per cm³. Phonon drag and polarons are left out, and whether the crystal can be so doped or so heated isn't calculated.", "The remaining notes are on the crystal's structure and ground state.", "The gap in r²SCAN is typically 20 to 30% too narrow, by our tests."], "caution": "Some of these results are doubtful; see the notes after them.", "structure": {"cell": {"a": 6.102, "c": 15.942}, "sites": [["K", "2a", 0, 0, 0], ["K", "2b", 0, 0, 0.25], ["K", "4f", "1/3", "2/3", 0.1104], ["I", "4f", "1/3", "2/3", 0.6595], ["O", "6h", 0.5315, 0.063, 0.25], ["O", "12k", 0.1828, 0.3656, 0.6066]], "relaxed_in": "r²SCAN", "starting_structure": "a measured one from the Crystallography Open Database"}, "values": {"net_doping_per_cm3": [1e+18, 1e+19, 1e+20, 1e+21], "seebeck_coefficient_microvolt_per_K": {"300 K": [685, 486, 289, 98], "600 K": [736, 537, 338, 137], "900 K": [767, 568, 370, 170]}, "seebeck_coefficient_with_scattering_by_density_of_states_microvolt_per_K": {"300 K": [648, 449, 253, 62], "600 K": [706, 508, 309, 107], "900 K": [737, 539, 340, 137]}, "seebeck_coefficient_by_axis_microvolt_per_K": {"a": {"300 K": [687, 489, 291, 99], "600 K": [737, 538, 339, 138], "900 K": [766, 568, 369, 169]}, "c": {"300 K": [null, null, null, null], "600 K": [null, null, null, null], "900 K": [null, null, null, null]}}, "conductivity_over_relaxation_time_1e18_per_ohm_m_s": {"300 K": [0.0042, 0.042, 0.41, 3.2], "600 K": [0.0025, 0.025, 0.24, 2.0], "900 K": [0.0017, 0.017, 0.16, 1.4]}, "conductivity_over_relaxation_time_by_axis_1e18_per_ohm_m_s": {"a": {"300 K": [0.0061, 0.061, 0.6, 4.7], "600 K": [0.0037, 0.037, 0.36, 3.0], "900 K": [0.0024, 0.024, 0.24, 2.1]}, "c": {"300 K": [null, null, null, null], "600 K": [null, null, null, null], "900 K": [null, null, null, null]}}, "fermi_level_below_the_valence_band_top_eV": {"300 K": [-0.15, -0.09, -0.03, 0.05], "600 K": [-0.36, -0.24, -0.12, 0.01], "900 K": [-0.59, -0.41, -0.23, -0.04]}, "conductivity_mass_in_electron_masses": {"300 K": [6.7, 6.7, 6.9, 8.8], "600 K": [11, 11, 12, 14], "900 K": [17, 17, 17, 20]}, "seebeck_mass_in_electron_masses": {"300 K": [4.4, 4.4, 4.3, 3.5], "600 K": [3.3, 3.3, 3.2, 2.7], "900 K": [2.8, 2.8, 2.7, 2.4]}, "highest_power_factor_over_relaxation_time_1e10_W_per_m_K2_s": {"300 K": 4.5, "600 K": 4.4, "900 K": 4.2}, "doping_at_that_power_factor_per_cm3": {"300 K": 4e+20, "600 K": 5e+20, "900 K": 7e+20}, "seebeck_coefficient_at_that_power_factor_microvolt_per_K": {"300 K": 182, "600 K": 198, "900 K": 200}, "gap_of_these_bands_eV": 4.03}, "ground_state": {"method": "r²SCAN", "program": "dft", "energy_above_hull_meV_per_atom": 0, "magnetic_order": "none"}, "notes_on_the_results": {"notes": ["The holes are so heavy that they may hop rather than move in bands, which the calculation assumes.", "The bands are r²SCAN's, corrected by a fit to HSE06's own levels at 25 k-points. Near the edges the fit misses a point that is left out of it by about 3 meV, on average.", "The bands have a gap of 4.03 eV, against a gap of 2.84 eV in r²SCAN with spin–orbit coupling.", "The sums count the calculated bands' states within 1.2 eV of the band edges, with BoltzTraP2's limit on the Fermi function's argument (fd._FD_XMAX) set to 60. For the second set, our script finds the mean squared velocity at each energy in bins of 0.005 meV, on up to eight randomly shifted k-meshes.", "BoltzTraP2 interpolated the bands from 63 k-points that symmetry leaves distinct, and misses further points near the edges by about 1 meV. The crystal's lattice planes lie up to 15.9 Å apart, so each k-point near a band edge was put on a line of 12 across the zone, at right angles to those planes. As a check, the sums were repeated with lines of half as many, and with a Fourier series that is smoother from one line to the next, each time with other random shifts. That changes the given tables of Seebeck coefficients and conductivities by 2% or less, with a coefficient's size taken as at least 86 μV/K and at most 500. Any that it changes by over 5%, or doesn't give, is null, as is an axis's coefficient wherever its conductivity is. So is any mass or power factor that rests on one, or itself changes by over 10%, or whose best doping isn't settled.", "The values without an axis are for grains of all orientations side by side. It can conduct under 5% as well along c as it does at best, so the coefficient there is of little use."]}, "run_times": {"this_property": ["r²SCAN+SOC single point with band energies, 4 runs (30 atoms, 32 k-points): from 28 s (bands at 6 k-points) to 70 s (bands at 26 k-points) on 16 vCPUs (Intel Xeon), summing to 2.9 min.", "Gaussian-process model of a hybrid's correction to the bands, 3 runs: 1 s each on 4 vCPUs (AMD EPYC), summing to 3 s.", "HSE06+SOC single point with band energies, 4 runs (30 atoms, 18 k-points, light settings): from 2.9 min (bands at 1 k-point) to 9.8 min (bands at 6 k-points) on 16 vCPUs (Intel Xeon), summing to 29 min.", "r²SCAN+SOC single point with band energies (30 atoms, 32 k-points, bands at 46 k-points): 85 s on 16 vCPUs (Intel Xeon).", "BoltzTraP2, band interpolation and Boltzmann transport, 3 runs (30 atoms, 22 bands): from 21 s (42 irreducible k-points) to 29 s (63 irreducible k-points) on 4 vCPUs (AMD EPYC), summing to 72 s.", "Together these used 8.9 vCPU-hours."]}}